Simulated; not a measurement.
{"formula": "Ba2CoSi2O7", "space_group": "P-42_1m", "property": "refractive index and optical absorption", "method": {"name": "r²SCAN+U by independent particles, moved to HSE06's gap, without excitons, local fields, phonons or spin–orbit coupling", "program": "dft", "known_error": "We have no test on magnets, and in our tests on 54 other crystals with direct gaps over 1.2 eV, it missed the refractive index measured below the gap by 3% on average."}, "notes": ["In a magnet one shift for all transitions is crude, and those within an ion's own shell, which colour many such crystals, are missing.", "The onsets share the error of HSE06's gap. In our tests on 44 magnetic insulators of 3d metals, HSE06 missed the measured gap, mostly an edge of absorption, by 0.7 eV on average, and was usually too wide.", "The remaining notes are on the crystal's structure and ground state.", "In our tests on oxides, the gap in r²SCAN with a U missed measured ones by 0.5 eV on average, and was about as often too wide as too narrow.", "r²SCAN+U can choose the wrong magnetic order, or give one to a crystal that really has none."], "caution": "Some of these results are doubtful; see the notes after them.", "values": {"refractive_index_at_long_wavelengths": 1.71, "electronic_permittivity": 2.92, "refractive_index_at_589_nm": 1.73, "birefringence_at_long_wavelengths": 0.004, "birefringence_at_589_nm": 0.003, "abbe_number": 53, "onset_of_direct_absorption_at_1_per_μm_eV": 4.8, "onset_above_band_gap_eV": 0.09, "onset_of_direct_absorption_at_10_per_μm_eV": 6.5, "direct_absorption_at_589_nm_per_μm": 0, "efficiency_of_an_ideal_solar_cell_0.5_μm_thick_by_direct_absorption_percent": 0.0}, "structure": {"cell": {"a": 8.239, "c": 5.415}, "sites": [["Ba", "4e", 0.1653, 0.6653, 0.4906], ["Co", "2a", 0, 0, 0], ["Si", "4e", 0.3637, 0.8637, 0.042], ["O", "2c", 0, 0.5, 0.8629], ["O", "4e", 0.3602, 0.8602, 0.746], ["O", "8f", 0.0779, 0.1962, 0.8222]], "relaxed_in": "r²SCAN+U (U = 2.3 eV on Co)", "starting_structure": "a measured one from the Crystallography Open Database"}, "ground_state": {"method": "r²SCAN+U", "program": "dft", "energy_above_hull_meV_per_atom": 0, "magnetic_order": "antiferromagnetic"}, "notes_on_the_results": {"notes": ["Every transition is moved up by 0.86 eV, which makes the least direct gap 4.80 eV, as in HSE06. The band gap in HSE06 is 4.71 eV, and without phonons nothing is absorbed between the two.", "The transition across r²SCAN+U's least direct gap, at Γ, is forbidden or nearly so: its Kane energy 2|p|²/m is under 0.01 eV. The first transition at that point whose mean Kane energy is 1 eV or more lies 1.89 eV higher.", "Some polarisation reaches 1 per μm at 4.80 eV, but from 5.00 to 5.52 eV none does, and only at 5.54 eV do they all. By axis, it is first reached at 4.80 eV across c and 5.54 eV along c.", "Up to 12 eV, the mean ε₂, smoothed, has peaks of 3.1 at 9.6 eV and 3.0 at 11.2 eV.", "A weaker band lies below the main absorption, and the onset at 1 per μm may be either's."]}, "run_times": {"this_property": ["HSE06 single point with band energies (24 atoms, 16 k-points, bands at 1 k-point, spin-polarised): 3.5 min on 16 vCPUs (Intel Xeon).", "r²SCAN+U single point with independent-particle optics, 2 runs (24 atoms, 175 k-points, spin-polarised): 69 s (1 k-point for the optics, 74 empty bands) and 13 min (107 empty bands) on 16 vCPUs (AMD EPYC).", "Together these used 4.7 vCPU-hours."]}}